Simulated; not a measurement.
{"formula": "C10H12Cl2CuO6", "space_group": "C2/c", "property": "orbital make-up of the electronic states", "method": {"name": "r²SCAN+rVV10, with Löwdin's projections of the states", "program": "our DFT code", "known_error": "In our tests on 61 crystals, our DFT code and VASP agreed within 0.05 eV on a centre and 1 point on a share nine times in ten, but another choice of orbitals often changes a share by 10 to 60% of itself, and typically moves a centre by 0.1 eV, or by 0.3 for an early metal's d and 0.7 for a metal's p."}, "notes": ["Our DFT code projects the states on free atoms' orbitals, made orthogonal by Löwdin's method, and our own script averages over energy, so counts and shares are approximate.", "A shell's centre is the mean energy of the middle 80% of its filled states, over all its element's atoms, and its marks are the means around their 10% and 90% points. Its count includes its share of the bonds, so a formally empty shell has one too.", "Energies are from the valence-band top, and states are counted down to −12 eV. A shell may have gaps between its marks, so its centre is a mean and needn't be a level. Weight in a distant band can pull a mark far out, and the centre too.", "The shares of the highest filled and the lowest empty state are means over any states that are degenerate with them. Those within 0.3 eV can differ, since a flatter band nearby can outweigh that state.", "The rest of the states lies in shells that aren't named, such as most elements' outer s, or in no orbital, as between the atoms. Most metals' empty p shells aren't projected on, so their neighbours' counts and shares take in part of that weight.", "The remaining notes are on the crystal's structure and ground state.", "r²SCAN binds monovalent Cu in oxides too weakly against divalent Cu and the metal, by about 0.1 eV for each Cu atom in our test against measurement. So it makes Cu₂O unstable against CuO and Cu, though the real one is stable. r²SCAN binds monovalent Cu in halides too weakly against divalent Cu and the metal, by 0.3 to 0.5 eV for each Cu atom in our tests against measurement. So it makes the real CuCl, CuBr and CuI unstable, and halides with less Cu too stable.", "Without a U, the gap in r²SCAN+rVV10 of a compound with moments on an open d shell can be several times too narrow.", "r²SCAN+rVV10 can choose the wrong magnetic order, or give one to a crystal that really has none."], "caution": "Some of these results are doubtful; see the notes after them.", "structure": {"cell": {"a": 17.075, "b": 7.626, "c": 9.987, "beta": 108.81}, "sites": [["Cu", "4e", 0, 0.057, 0.25], ["H", "8f", 0.098, 0.0835, 0.0753], ["H", "8f", 0.129, 0.2166, 0.6567], ["H", "8f", 0.1948, 0.113, 0.8109], ["H", "8f", 0.2026, 0.0772, 0.5094], ["H", "8f", 0.2258, 0.3072, 0.3506], ["H", "8f", 0.2672, 0.0392, 0.1576], ["C", "8f", 0.0303, 0.2861, 0.8244], ["C", "8f", 0.0305, 0.3972, 0.3246], ["C", "8f", 0.0603, 0.4439, 0.8913], ["C", "8f", 0.1668, 0.0998, 0.6964], ["C", "8f", 0.2316, 0.0814, 0.6241], ["O", "8f", 0.0502, 0.1358, 0.8794], ["O", "8f", 0.05, 0.2483, 0.3799], ["O", "8f", 0.115, 0.0524, 0.1752], ["Cl", "8f", 0.1307, 0.4424, 0.0589]], "relaxed_in": "r²SCAN+rVV10", "starting_structure": "a measured one from the Crystallography Open Database"}, "values": {"filled_shells": {"Cu 3d": {"electrons_per_atom": 9.2, "centre_eV": -2.5, "lower_mark_eV": -5.0, "upper_mark_eV": -0.7}, "H 1s": {"electrons_per_atom": 0.6, "centre_eV": -5.3, "lower_mark_eV": -10.4, "upper_mark_eV": -2.4}, "C 2p": {"electrons_per_atom": 2.5, "centre_eV": -5.58, "lower_mark_eV": -9.8, "upper_mark_eV": -2.0}, "O 2p": {"electrons_per_atom": 4.7, "centre_eV": -4.75, "lower_mark_eV": -8.6, "upper_mark_eV": -1.3}, "Cl 3p": {"electrons_per_atom": 5.0, "centre_eV": -3.76, "lower_mark_eV": -6.9, "upper_mark_eV": -1.7}}, "shares_within_0.3_eV_of_the_valence_band_top_percent": {"Cu 3d": 54, "O 2p": 35, "C 2p": 4, "H 1s": 2, "the rest": 4}, "shares_within_0.3_eV_of_the_conduction_band_bottom_percent": {"O 2p": 37, "C 2p": 34, "Cu 3d": 25, "the rest": 3}, "shares_of_the_highest_filled_state_percent": {"Cu 3d": 52, "O 2p": 37, "C 2p": 5, "H 1s": 1, "Cl 3p": 1, "the rest": 4}, "shares_of_the_lowest_empty_state_percent": {"C 2p": 52, "O 2p": 43, "Cu 3d": 1, "H 1s": 1, "the rest": 3}}, "ground_state": {"method": "r²SCAN+rVV10", "program": "our DFT code", "energy_above_hull_meV_per_atom": 262, "magnetic_order": "antiferromagnetic"}, "notes_on_the_results": {"notes": ["What a shell has below the lowest energy that is counted, as in the 2s bands of N, O and F, is left out, so its count can be short. That limit may run through a band here, so the marks and centres of H 1s may depend on it.", "The remaining notes are on the crystal's structure and ground state.", "Its volume ends 8% smaller than in the measured structure from which it began. The calculation leaves out thermal and zero-point expansion."]}, "run_times": {"this_property": ["Our DFT code, r²SCAN+rVV10 single point with density of states (124 atoms, 36 k-points, 168-point k-mesh for the density of states, spin-polarised): 14 min on 16 vCPUs (AMD EPYC)."]}}